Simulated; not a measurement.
{"formula": "LaPO4", "space_group": "Cmcm", "property": "phonon spectrum", "method": {"name": "harmonic phonons by finite displacements in r²SCAN", "program": "The DFT code for the forces and phonopy 4.13 for the interpolation, with our own scripts for the force constants and sums", "known_error": "In our tests of r²SCAN on insulators without moments, the highest optical frequency at Γ, without any longitudinal shift, was typically 1.3% from the measured one (91 crystals) and the entropy at 298 K 1.2% (62), with nine in ten within about 6 and 4%, but one soft polar mode was 30% too low."}, "notes": ["The force constants are from frozen waves at 10 distinct wavevectors, on a superlattice that is at least 12 Å across.", "The LO–TO splitting is from Born charges and ε∞ found by perturbation theory with r²SCAN.", "The optical frequencies at Γ are without the shift of the longitudinal modes.", "The sums over the modes are given whether or not the crystal survives to each temperature, and leave out anharmonicity and thermal expansion.", "An instability between the calculated wavevectors could be missed, as could a weak one to a uniform strain.", "The Debye temperature is that of a Debye spectrum with the same mean frequency, and can lie far from the usual one, which rests on the sound waves.", "The dispersion's lines are in the reciprocal axes of the conventional cell, and run from Γ up to the wave that doubles the primitive cell. A point with * is interpolated, which is least sure for the lowest branches, and can make a real mode imaginary. At ζ = 0 the longitudinal modes have their shift for that direction.", "Wavevectors q are in the reciprocal axes of the conventional cell.", "The remaining notes are on the crystal's structure and ground state.", "The gap in r²SCAN is typically 20 to 30% too narrow, by our tests."], "structure": {"cell": {"a": 7.193, "b": 6.413, "c": 7.287}, "sites": [["La", "4c", 0, 0.1502, 0.25], ["P", "4c", 0, 0.6529, 0.25], ["O", "8f", 0, 0.2006, 0.5819], ["O", "8g", 0.1716, 0.5098, 0.25]], "relaxed_in": "r²SCAN", "starting_structure": "a calculated one from the Open Quantum Materials Database"}, "values": {"has_imaginary_modes": false, "highest_frequency_cm-1": 1149, "optical_frequencies_at_gamma_cm-1": [46, 98, 121, 139, 142, 169, 169, 170, 178, 220, 224, 227, 233, 245, 253, 357, 362, 457, 483, 523, 537, 542, 568, 616, 618, 956, 961, 971, 1018, 1019, 1027, 1036, 1061], "highest_longitudinal_frequency_at_gamma_cm-1": 1149, "frequencies_at_zone_boundary_cm-1": {"q = (0, 0, 1/2)": [33, 33, 64, 64, 134, 134, 134, 134, 174, 174, 191, 191, 224, 224, 230, 230, 276, 276, 359, 359, 471, 471, 540, 540, 554, 554, 618, 618, 957, 957, 1023, 1023, 1027, 1027, 1081, 1081], "q = (1, 0, 0)": [51, 88, 92, 95, 107, 110, 115, 129, 165, 165, 176, 194, 217, 224, 226, 227, 246, 250, 365, 398, 483, 526, 528, 530, 543, 558, 614, 628, 961, 963, 978, 1004, 1033, 1048, 1052, 1093], "q = (1/2, 1/2, 0)": [67, 94, 104, 108, 118, 138, 144, 152, 165, 171, 174, 191, 219, 228, 246, 257, 266, 273, 363, 378, 454, 460, 532, 541, 542, 555, 624, 647, 960, 961, 981, 1003, 1027, 1028, 1047, 1138], "q = (1, 0, 1/2)": [95, 95, 104, 104, 108, 108, 140, 140, 155, 155, 186, 186, 219, 219, 225, 225, 260, 260, 382, 382, 505, 505, 537, 537, 542, 542, 620, 620, 959, 959, 1013, 1013, 1040, 1040, 1064, 1064], "q = (1/2, 1/2, 1/2)": [105, 105, 110, 110, 128, 128, 154, 154, 166, 166, 189, 189, 224, 224, 244, 244, 285, 285, 371, 371, 455, 455, 536, 536, 547, 547, 633, 633, 957, 957, 1002, 1002, 1025, 1025, 1096, 1096]}, "dispersion_cm-1": {"(ζ, 0, 0)": {"ζ = 0": [0, 0, 0, 46, 98, 121, 139, 169, 169, 169, 170, 178, 220, 224, 227, 245, 253, 311, 357, 362, 457, 483, 523, 542, 564, 568, 616, 618, 956, 961, 971, 1018, 1019, 1036, 1061, 1120], "ζ = 1/2": [34, 57, 111, 119, 120, 121, 135, 137, 148, 173, 176, 186, 212, 223, 245, 247, 251, 266, 361, 381, 468, 499, 526, 541, 553, 563, 612, 624, 958, 962, 974, 1011, 1035, 1041, 1054, 1109], "ζ = 1": [51, 88, 92, 95, 107, 110, 115, 129, 165, 165, 176, 194, 217, 224, 226, 227, 246, 250, 365, 398, 483, 526, 528, 530, 543, 558, 614, 628, 961, 963, 978, 1004, 1033, 1048, 1052, 1093]}, "(0, ζ, 0)": {"ζ = 0": [0, 0, 0, 46, 98, 121, 139, 142, 169, 169, 170, 178, 224, 227, 233, 245, 253, 329, 357, 362, 457, 483, 523, 537, 542, 568, 618, 662, 956, 961, 971, 1018, 1019, 1027, 1036, 1149], "ζ = 1/2": [63, 66, 77, 107, 131, 144, 150, 153, 160, 160, 168, 191, 224, 228, 233, 246, 258, 258, 360, 383, 458, 475, 531, 532, 542, 556, 629, 655, 959, 962, 980, 1005, 1026, 1037, 1039, 1131], "ζ = 1": [51, 88, 92, 95, 107, 110, 115, 129, 165, 165, 176, 194, 217, 224, 226, 227, 246, 250, 365, 398, 483, 526, 528, 530, 543, 558, 614, 628, 961, 963, 978, 1004, 1033, 1048, 1052, 1093]}, "(0, 0, ζ)": {"ζ = 0": [0, 0, 0, 46, 98, 121, 139, 142, 169, 170, 178, 201, 220, 224, 227, 233, 245, 324, 357, 362, 457, 483, 537, 538, 542, 568, 616, 618, 956, 961, 1018, 1019, 1027, 1036, 1061, 1095], "ζ = 1/4*": [18, 34, 42, 72, 95, 125, 140, 153, 171, 171, 177, 199, 221, 224, 228, 232, 252, 310, 357, 361, 461, 480, 538, 541, 543, 564, 617, 618, 956, 960, 1020, 1021, 1026, 1033, 1067, 1091], "ζ = 1/2": [33, 33, 64, 64, 134, 134, 134, 134, 174, 174, 191, 191, 224, 224, 230, 230, 276, 276, 359, 359, 471, 471, 540, 540, 554, 554, 618, 618, 957, 957, 1023, 1023, 1027, 1027, 1081, 1081]}}, "density_of_states": {"bin_width_cm-1": 100, "percent_of_modes": [7, 26, 16, 6, 5, 12, 6, 0, 0, 8, 13, 2]}, "mean_frequency_cm-1": 453, "mean_frequency_by_element_cm-1": {"La": 137, "P": 643, "O": 485}, "debye_temperature_of_the_mean_frequency_K": 869, "widest_gap_cm-1": 294, "branch_groups": [{"branches": 12, "range_cm-1": [0, 201], "kinetic_energy_percent": {"O": 47, "La": 44}}, {"branches": 6, "range_cm-1": [211, 329], "kinetic_energy_percent": {"O": 74, "P": 14, "La": 12}}, {"branches": 2, "range_cm-1": [357, 398], "kinetic_energy_percent": {"O": 100}}, {"branches": 6, "range_cm-1": [454, 568], "kinetic_energy_percent": {"O": 83, "P": 17}}, {"branches": 2, "range_cm-1": [612, 662], "kinetic_energy_percent": {"O": 76, "P": 23}}, {"branches": 2, "range_cm-1": [956, 963], "kinetic_energy_percent": {"O": 99}}, {"branches": 6, "range_cm-1": [971, 1149], "kinetic_energy_percent": {"O": 58, "P": 42}}], "zero_point_energy_meV_per_atom": 84.3, "vibrational_free_energy_meV_per_atom": {"50 K": 84, "100 K": 82, "200 K": 73, "298 K": 57, "600 K": -26, "1000 K": -187}, "vibrational_entropy_J_per_K_mol_atoms": {"50 K": 1.4, "100 K": 5.3, "200 K": 12.8, "298 K": 19.0, "600 K": 32.7, "1000 K": 44.4}, "isochoric_heat_capacity_J_per_K_mol_atoms": {"50 K": 3.3, "100 K": 8.1, "200 K": 13.7, "298 K": 17.0, "600 K": 21.8, "1000 K": 23.7}, "isochoric_specific_heat_at_298_K_J_per_g_K": 0.436, "mean_on_site_force_constant_N_per_m": {"La": 194, "P": 1010, "O": 320}, "rms_displacement_along_one_axis_at_298_K_Å": {"La": 0.075, "P": 0.074, "O": 0.102}, "rms_displacement_along_one_axis_at_0_K_Å": {"La": 0.033, "P": 0.041, "O": 0.061}, "rms_displacement_by_axis_at_298_K_Å": {"La": {"a": 0.085, "b": 0.067, "c": 0.072}, "P": {"a": 0.08, "b": 0.066, "c": 0.075}, "O": {"a": 0.11, "b": 0.088, "c": 0.106}}}, "measured": ["Measured on LaPO4 (P21/c): heat capacity 101.55 J/(mol K) (298 K).", "Measured on LaPO4 (P21/c): heat capacity 101.3 J/(mol K) (298 K, calorimetry).", "Measured on LaPO4 (P21/c): highest zone-centre phonon 1092 cm⁻¹ (powder, 295 K, infrared absorption).", "Measured on LaPO4 (monazite, P21/c): standard entropy 108.7 J/(mol K) (298 K)."], "ground_state": {"method": "r²SCAN", "program": "dft", "energy_above_hull_meV_per_atom": 25, "magnetic_order": "none"}, "notes_on_the_results": {"notes": ["The zone's boundary is listed only where a wave doubles the cell. The softest mode there has 64% of its kinetic energy on La, 24% on O and 12% on P, and moves the atoms mostly along a.", "The remaining notes are on the crystal's structure and ground state.", "The crystal lies 25 meV per atom above another structure of this formula, a measured one (COD 9001647) in space group P2_1/c."]}, "run_times": {"this_property": ["r²SCAN single point, 51 runs: from 12 s (12 atoms, 64 k-points) to 52 s (24 atoms, 32 k-points) on 4 vCPUs (Intel Xeon), summing to 32 min.", "r²SCAN single point, 23 runs (48 atoms, 16 k-points): 8 to 34 s each on 16 vCPUs, summing to 7.8 min.", "r²SCAN DFPT permittivity and Born charges with their ground state (12 atoms, 72 k-points, further k-points of its own for the field's response): 9 s on 16 vCPUs (Intel Xeon).", "phonopy, phonon spectrum and thermal properties from given force constants (12 atoms): 2 s on 4 vCPUs (AMD EPYC).", "phonopy, phonon density of states from given force constants (12 atoms): 2 s on 4 vCPUs (AMD EPYC).", "phonopy, phonon dispersion from given force constants (12 atoms): 2 s on 4 vCPUs (AMD EPYC).", "Together these used 4.3 vCPU-hours."]}}